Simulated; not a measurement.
{"formula": "Ca2HoSbO6", "space_group": "R3", "property": "Mössbauer parameters", "of": {"nucleus": "121Sb"}, "method": {"name": "r²SCAN", "program": "our DFT code", "known_error": "In our tests its isomer shifts missed 16 measured ones by 0.5 mm/s on average, and its quadrupole couplings missed 83 measured ones of various elements, three of them Sb's, by 10% in the median."}, "notes": ["The parameters are for atoms at rest. Velocities are for the γ ray of 37.13 keV. The coupling is eQVzz, for the ground level's tabulated quadrupole moment Q of −543 mb (Stone, IAEA, INDC(NDS)-0833, 2021).", "The isomer shift is against InSb, from the density at the nucleus by a straight line that is fitted to the measured shifts of 16 sites. In our tests that line put InSb itself at +0.47 mm/s, and not at zero. How well it ranks similar crystals hasn't been tested. Any hyperfine field from the 4f moments of Ho is left out.", "Spin–orbit coupling is left out, which can move the gradients at and beside Sb. In our tests it moved some heavy elements' by next to nothing, and Bi's in Bi₂Se₃ by over half.", "The remaining notes are on the crystal's structure and ground state.", "Ho is calculated as trivalent, with its 4f electrons held in the core, so their moment and levels are left out. Its PAW file is pslibrary's, regenerated with an added f projector that was set by agreement with VASP.", "The gap in r²SCAN is usually too narrow, but the 4f levels that are left out, above all Pr's and Tb's, can really lie inside a wide gap, and make the real one narrower still.", "The ground state's values with spin–orbit coupling are our DFT code's without it, plus the changes that VASP finds in r²SCAN, since our DFT code can't add it with our PAW files that hold 4f electrons in the core."], "structure": {"cell": {"a": 5.677, "c": 14.355}, "sites": [["Ca", "3a", 0, 0, 0], ["Ca", "3a", 0, 0, 0.4981], ["Ho", "3a", 0, 0, 0.2259], ["Sb", "3a", 0, 0, 0.7206], ["O", "9b", 0.0077, 0.4062, 0.459], ["O", "9b", 0.0825, 0.7137, 0.3003]], "relaxed_in": "r²SCAN", "starting_structure": "a calculated one from the Alexandria database"}, "values": {"sites": {"Sb": {"isomer_shift_mm_per_s": 8.31, "quadrupole_coupling_mm_per_s": -0.32, "Vzz_1e21_V_per_m2": 0.74, "asymmetry": 0, "Vzz_axis": "along c"}}}, "ground_state": {"method": "r²SCAN", "program": "our DFT code", "energy_above_hull_meV_per_atom": 0, "magnetic_order_without_4f_moments": "none"}, "notes_on_the_results": {"notes": ["By Löwdin's projections, Sb's valence shell holds 0.97 s and 1.80 p electrons, of which the p orbital along the axis of Vzz holds 0.60 electrons, and the two across it 0.60 each on average. These counts move charge from anions to cations, so they compare only between sites with like neighbours, and to about 0.03 electron. In our tests an imbalance of under 0.2 electron followed the gradient poorly. In a few test crystals an s electron was worth about −19 mm/s of shift, and a p electron +1."]}, "run_times": {"this_property": ["Our DFT code, r²SCAN single point with electric field gradients (10 atoms, 7×7×7 k-mesh): 29 s on 4 vCPUs (Intel Xeon).", "Our DFT code, r²SCAN single point (10 atoms, 7×7×7 k-mesh): 26 s on 4 vCPUs (Intel Xeon).", "Together these used 3.7 vCPU-minutes."]}}